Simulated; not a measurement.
{"formula": "La2Co2Cl", "space_group": "P-6m2", "property": "magnetic ground state among collinear orders", "method": {"name": "r²SCAN", "program": "dft", "known_error": "On metals of V to Ni other than oxides and halides in our tests, it told rightly whether a magnet has a net moment or is an antiferromagnet in 82 of 96, made strong magnets' net moments 14% too large on average, and gave moments to 13 of 22 that have no magnetic order. Its competing phases and elements may have used any of our builds. Put on one zero, their energies agreed within 0.13 meV per atom in nine of ten, but about one magnetic run in fifty ended in another state."}, "notes": ["The moments are spins alone, and a site's is that within a sphere whose radius is about 0.4 of its atom's shortest bond.", "A label such as Co1 counts that element's sites, in the structure's order.", "Moments that are too large can reverse the polarisation's sign, as they do in iron.", "In our tests r²SCAN made most magnetic metals' net moments too large, a few by over half. A weak moment can be several times too large, and even a large one may not be real."], "caution": "Some of these results are doubtful; see the notes after them.", "values": {"magnetic_order": "ferromagnetic", "kind_of_order_is_decided_in_this_method": false, "net_moment_μB_per_formula_unit": 2.57, "magnetisation_T": 0.25, "site_moments_μB": {"La": -0.11, "Co1": 1.65, "Co2": 1.69}, "spin_polarisation_at_fermi_level_percent": -48, "list_of_orders": [{"order": "parallel spins", "energy_meV_per_magnetic_atom": 0}, {"order": "spins opposed in none of the Co1–Co2 pairs at 2.33 Å and all of the Co1–Co1 pairs at 8.41 Å", "energy_meV_per_magnetic_atom": 2.1}, {"order": "spins opposed in 1/3 of the Co1–Co2 pairs at 2.33 Å and none of the Co1–Co1 pairs at 8.41 Å (0.8 to 1.4 μB on Co)", "energy_meV_per_magnetic_atom": 76}]}, "structure": {"cell": {"a": 4.04, "c": 8.414}, "sites": [["La", "2g", 0, 0, 0.2301], ["Co", "1c", "1/3", "2/3", 0], ["Co", "1e", "2/3", "1/3", 0], ["Cl", "1d", "1/3", "2/3", 0.5]], "relaxed_in": "r²SCAN", "starting_structure": "a calculated one, made by putting other elements into a structure from the Materials Project or the Crystallography Open Database and relaxing it with the learned potential PET-OMat"}, "ground_state": {"method": "r²SCAN", "program": "dft", "energy_above_hull_meV_per_atom": 0}, "notes_on_the_results": {"notes": ["By their coarse meshes of k-points, the list's energies can be several meV off.", "The polarisation is averaged over about 0.1 eV, and is negative since it favours the minority spin.", "The magnetic order is undecided, since the lowest states are too close to rank with confidence. The values are for one of them.", "This is the lowest state found from 11 collinear starts. The list's distances and energies, per Co, are from rougher runs with fewer k-points, on the structure relaxed from parallel spins. The list leaves out further states, from +85 up."]}}